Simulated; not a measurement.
{"formula": "SrNiS2", "space_group": "P4/nmm", "property": "Bader charges", "method": {"name": "r²SCAN, with Bader's analysis of the density", "program": "our DFT code", "known_error": "In our tests on over 100 crystals, our DFT code's and VASP's mean charges of an element differed by 0.01 e in the median, and by about 0.3 e at most, in perchlorates, where our DFT code's match a calculation with all the electrons."}, "notes": ["Sites are numbered by element in the order of the structure's list, and are given only where an element's atoms differ by 0.05 e or more.", "A Bader charge is not an oxidation state: in a salt it's usually smaller, and in an alloy it also counts how the atoms share the space.", "Our own script averages the atoms' charges, and gives any maximum of the density on a bond between two like atoms of a non-metal or metalloid to those atoms.", "Electrons between the atoms, as in an electride, count as an atom's unless the density has a maximum there.", "The remaining notes are on the crystal's structure and ground state.", "Without a U, r²SCAN can turn an insulating sulfide or selenide with moments into a metal, as r²SCAN did GaV₄S₈ in our tests, though most such metals had no gap in HSE06 either.", "r²SCAN can give a metal moments that are too large, or that the real one lacks, and can choose the wrong order."], "values": {"mean_charges_e": {"Sr": 1.56, "Ni": 0.58, "S": -1.07}, "charges_of_unlike_sites_e": {"S1": -0.8, "S2": -1.33}, "mean_basin_volumes_Å3": {"Sr": 18.6, "Ni": 11.2, "S": 25.7}}, "structure": {"origin_choice": 2, "cell": {"a": 4.312, "c": 8.729}, "sites": [["Sr", "2c", 0.25, 0.25, 0.3104], ["Ni", "2c", 0.25, 0.25, 0.9139], ["S", "2a", 0.75, 0.25, 0], ["S", "2c", 0.25, 0.25, 0.6512]], "relaxed_in": "r²SCAN", "starting_structure": "a calculated one from the Open Quantum Materials Database"}, "ground_state": {"method": "r²SCAN", "program": "our DFT code", "energy_above_hull_meV_per_atom": 92, "magnetic_order": "antiferromagnetic"}, "run_times": {"this_property": ["Our DFT code, r²SCAN single point with Bader charges (16 atoms, 280 k-points, spin-polarised): 68 s on 16 vCPUs (Intel Xeon)."]}}